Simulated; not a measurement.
{"title": "Later ligand exchange, on hydroxylated monoclinic HfO₂(001), with 7.6 bridging OH per nm²: first Ta(NMe₂)₅ binds at O–H and loses NMe₂ as HNMe₂; and in this step the grafted group loses NMe₂ as HNMe₂ to another O–H", "sort": "later ligand exchange", "process": "Steps of this sort occur in a precursor's half-cycle of atomic layer deposition. These molecules and this surface are one of many combinations that were calculated for comparison, and need not be a working process.", "equation": "O–H* + O–Ta(NMe₂)₄* → (O)₂Ta(NMe₂)₃* + HNMe₂", "notation": "A star marks what is bound to the surface. The atoms before a grafted atom count the surface's hydrogens that its ligands have taken, and it may be bonded to more. NMe₂ is dimethylamido.", "surface": "hydroxylated monoclinic HfO₂(001), with 7.6 bridging OH per nm², carrying the product of O–H* + Ta(NMe₂)₅ → O–Ta(NMe₂)₄* + HNMe₂. Its Ta atom is bonded to two O and one OH of the face's own", "molecules": ["Ta(NMe₂)₅, pentakis(dimethylamido)tantalum (PDMAT)", "HNMe₂, dimethylamine"], "series": [{"series": "on several surfaces: first Ta(NMe₂)₅ binds at X–H and loses NMe₂ as HNMe₂; and in this step the grafted group loses NMe₂ as HNMe₂ to another X–H", "what_changes": "the surface", "here": "hydroxylated monoclinic HfO₂(001), with 7.6 bridging OH per nm²"}, {"series": "on hydroxylated monoclinic HfO₂(001), with 7.6 bridging OH per nm²: Ta(NMe₂)₅ loses one NMe₂ after another, the first as it arrives from the gas", "what_changes": "the number of ligands already lost", "here": 1}], "method": {"slab": "The slab was cut from the bulk crystal, with 4 trilayers, of which the lowest is held. Water was split on it, at places that were sought with the learned potential PET-MAD and ranked in r²SCAN+rVV10. Its back has the same ending, which is held too. The cell has r²SCAN+rVV10's own lattice constants. For this record DFT relaxed all but the 36 held atoms of the slab's 156 (Hf₃₂TaC₈H₃₉N₄O₇₂), in a periodic cell of 10.18 by 10.37 Å at 90° (1.06 nm²) that is 30 Å high. Any DFT that went into making the slab beforehand, as for its lattice constants, was done in our DFT code, another plane-wave PAW code.", "dft": "Plane-wave PAW DFT in VASP 6.6.1, with a cutoff of 500 eV, the Γ point alone, Gaussian smearing of 0.01 eV and a dipole correction. Each gas is one molecule in a box, at the same cutoff. The PAW datasets are VASP's C_GW_new, H_GW, Hf_sv_GW, N_GW_new, O_GW_new and Ta_sv_GW, whose projectors are applied in real space on slabs. Structures were converged on r²SCAN+rVV10's own forces, to 0.03 eV/Å unless a doubt says otherwise, by our optimiser, in which a learned potential only chooses the next point. Each energy is then a single point from a fresh start, with its total moment held at a whole number. Where a closed shell on a slab had orbitals that polarise easily, or a narrow gap, a start with opposed moments was tried too, and a triplet if that won, if the gap was narrow or, in r²SCAN+rVV10, if one atom had filled and empty levels close together. A molecule with a small gap was tried at other total moments. Other methods began from r²SCAN+rVV10's moments, and on a slab kept an open shell's total. The lowest state is given, and that search can miss a lower one. The values in HSE06-D3(BJ), rev-vdW-DF2 and RPBE are such single points on r²SCAN+rVV10's structures, and not those methods' own minima or saddles. RPBE has no dispersion term, so can put a state that dispersion binds, as it does a large adsorbed molecule, far too high. Short launches in RPBE start each run, seed its spins, and print the charges of r²SCAN+rVV10's orbitals, which they then hold still. Their energies and forces, of which VASP can warn, aren't used.", "search": "Paths were searched with the potential PET-MAD (PET-MAD-S 1.6, learned from r²SCAN without spin), with D3(BJ) added. From 36 choices of reacting atoms it relaxed 205 poses with the bonds half made, tried to climb from 32 of them to saddles, and drove the bonds from 20 other starts, and found 25 paths, repeats included. The choices were of these sorts: at an OH bonded to two Hf and one Ta, with that group's own hydrogen; at an OH bonded to two Hf, with that group's own hydrogen; at an OH bonded to two Hf, with the proton of a neighbour, an OH bonded to two Hf; at an OH bonded to two Hf and one Ta, with the proton of a neighbour, an OH bonded to two Hf; at an O atom bonded to three Hf, with the proton of a neighbour, an OH bonded to two Hf; at an O atom bonded to two Hf, with the proton of a neighbour, an OH bonded to two Hf; with the proton of an OH bonded to two Hf, the Ta keeping the bonds that it has. A second learned potential made 176 further searches for saddles. The path that is given began as the second potential's proposal. 5 of the lowest paths were then tried in DFT. The record gives one that runs downhill from the gas if there is one, and otherwise the lowest, preferring those without side reactions. Each saddle has a negative curvature in DFT, and was followed down on both sides. A lower path, or another reaction altogether, may exist.", "zero_point_terms": "They are harmonic, from the vibrations of 17 atoms at and around the reacting bonds, with all the others held. Each is for r²SCAN+rVV10's own states, and needn't suit a method whose value is between others. DFT's are from central differences of 0.03 Å, which soften the turning of an X–H, so that a free H₂'s or HF's reads up to about 200i cm⁻¹. "}, "known_errors": ["This sort of step missed our check against measurements. Against 4 measured apparent activation energies, of silanes with silica's OH and of water with Al–CH₃, with zero-point terms added, r²SCAN+rVV10 was off by 0.27 eV on average (31% of their mean size), and too low in 2. On the same structures the error was 0.26 eV (30%) in HSE06-D3(BJ), 0.28 eV (33%) in rev-vdW-DF2, 0.48 eV (56%) in RPBE. Of 5 differences over 0.3 eV between those cases, r²SCAN+rVV10 had the right sign in 3, and was off by 0.45 eV (55%) on average. One reference was measured in supercritical CO₂, and one is our slope through two measured rates. No barrier of a metal precursor, or on a nitride, was checked. As a rough test of energies, one molecule's ligand exchanges in r²SCAN+rVV10 released this share of a whole cycle's measured heat, which includes the film's condensation: 72% for Al₂O₃. These checks, and any counts of repeated searches, are from calculations in our DFT code, another code. On our DFT code's structures for 81 cases, VASP's barriers and energies differed from that code's by a mean 0.016 eV in r²SCAN+rVV10 (1.4% of their mean size), by 0.009 eV or less in HSE06-D3(BJ) and RPBE (under 1%), and by 0.031 eV in rev-vdW-DF2 (3%). In the 38 quickest of 64 cases that were repeated whole, r²SCAN+rVV10's values differed by a median 0.013 eV (1%). But three of those searches ended with another path or site, and had values up to fourfold, or 1.5 eV, apart.", "In 97 random steps of this kind, searched with one potential, a second search with twice the tries found a path more than 0.1 eV lower, or one with no barrier, in 16, where barriers averaged 0.9 eV. Three slower ones hadn't ended, and neither search can find a mechanism that wasn't among its routes.", "In our DFT code, a finer k-mesh moved barriers and reaction energies by under 0.01 eV on average (under 1%), and by 0.17 eV at most.", "Energies are electronic ones, extrapolated to no smearing, with no zero-point, thermal or entropy terms and no spin–orbit coupling. They hold for this slab and coverage, and the slab's size wasn't varied for this case."], "doubts": ["Some of these results are doubtful; see the notes after them."], "reacting_bonds": {"site_and_mechanism": "at an OH bonded to two Hf and one Ta, with the proton of a neighbour, an OH bonded to two Hf", "bonds_to_form": ["H111–N122"], "bonds_to_break": ["O104–H111"], "pairs_that_the_search_drew_together": ["H118–O104"], "bonds_free_to_break_or_stay": ["Hf100–N122", "Ta120–N122", "O115–H118"]}, "outcome": "One saddle was found on the path. The path's largest rise is from the path's end to the products apart.", "values": [{"quantity": "barrier", "definition": "The energy of the saddle less that of the surface before the step. The path itself starts 0.04 eV above the latter, and no barrier between those two was calculated.", "eV": {"r²SCAN+rVV10": 0.2, "HSE06-D3(BJ)": 0.13, "rev-vdW-DF2": 0.27, "RPBE": 0.32}, "agreement": "The slab's 3 methods with dispersion span 0.14 eV, or 70% of r²SCAN+rVV10's value.", "zero_point_term_to_add_eV": {"r²SCAN+rVV10": -0.13}}, {"quantity": "reverse barrier", "definition": "The energy of the saddle less that of the path's end.", "eV": {"r²SCAN+rVV10": 1.14, "HSE06-D3(BJ)": 1.15, "rev-vdW-DF2": 1.14, "RPBE": 1.25}, "agreement": "The slab's 3 methods with dispersion span 0.01 eV, or 1% of r²SCAN+rVV10's value.", "zero_point_term_to_add_eV": {"r²SCAN+rVV10": -0.16}}, {"quantity": "largest rise, with further reactions", "definition": "Each method's own largest rise from one state to a later one, between the reactants and the products, among the states that it calculated. In r²SCAN+rVV10 it's from the path's end to the products apart. It isn't that of the equation as written, since other bonds have changed too (in the surface after the step, Hf99–N131 parted).", "eV": {"r²SCAN+rVV10": 0.9, "HSE06-D3(BJ)": 0.85, "rev-vdW-DF2": 0.62, "RPBE": 0.32}, "agreement": "The slab's 3 methods with dispersion span 0.28 eV, or 31% of r²SCAN+rVV10's value.", "zero_point_term_to_add_eV": {"r²SCAN+rVV10": -0.11}}, {"quantity": "reaction energy, with further reactions", "definition": "The energy of the products apart less that of the surface before the step. It's negative where the step releases energy. The surface after was relaxed from this path's end, and may not be in its lowest form. It isn't that of the equation as written, since other bonds have changed too (in the surface after the step, Hf99–N131 parted).", "eV": {"r²SCAN+rVV10": -0.04, "HSE06-D3(BJ)": -0.17, "rev-vdW-DF2": -0.24, "RPBE": -2.21}, "agreement": "The slab's 3 methods with dispersion agree on the sign, and span 0.20 eV. RPBE, without dispersion, has the same sign as r²SCAN+rVV10.", "zero_point_term_to_add_eV": {"r²SCAN+rVV10": -0.07}}, {"quantity": "reaction energy to the lowest product found", "definition": "The same equation's energy, to the lowest product of a separate search over sites and conformers, which a learned potential proposed and DFT relaxed. No path to that product was calculated. This case's series take this value. Its route or site, before it relaxed: at an OH bonded to two Hf and one Ta, with that group's own hydrogen. In it Hf100 is bonded to O87, O115, O89, O104, O105 and O82; O115 is bonded to Ta120, Hf100 and Hf95; Ta120 is bonded to O115, N140, N149, O101, O105 and N131.", "eV": {"r²SCAN+rVV10": -0.59, "HSE06-D3(BJ)": -0.76, "rev-vdW-DF2": -0.7, "RPBE": -2.36}, "agreement": "The slab's 3 methods with dispersion agree on the sign, and span 0.17 eV, or 29% of r²SCAN+rVV10's value. RPBE, without dispersion, has the same sign as r²SCAN+rVV10."}, {"quantity": "reaction energy before anything leaves", "definition": "The energy of the path's end less that of the surface before the step.", "eV": {"r²SCAN+rVV10": -0.94, "HSE06-D3(BJ)": -1.02, "rev-vdW-DF2": -0.87, "RPBE": -0.94}, "agreement": "The slab's 3 methods with dispersion agree on the sign, and span 0.15 eV, or 16% of r²SCAN+rVV10's value. RPBE, without dispersion, has the same sign as r²SCAN+rVV10.", "zero_point_term_to_add_eV": {"r²SCAN+rVV10": 0.04}}, {"quantity": "desorption energy of what leaves, with further reactions", "definition": "The energy of the products apart less that of the path's end. It includes the surface's relaxation afterwards, and no barrier to it was searched for. It isn't that of the equation as written, since other bonds have changed too (in the surface after the step, Hf99–N131 parted).", "eV": {"r²SCAN+rVV10": 0.9, "HSE06-D3(BJ)": 0.85, "rev-vdW-DF2": 0.62, "RPBE": -1.28}, "agreement": "The slab's 3 methods with dispersion agree on the sign, and span 0.28 eV, or 31% of r²SCAN+rVV10's value. RPBE, without dispersion, has the opposite sign to r²SCAN+rVV10.", "zero_point_term_to_add_eV": {"r²SCAN+rVV10": -0.11}}], "rate_constants": {"about": "log₁₀ of rates in s⁻¹ over one saddle at one site, by harmonic transition-state theory. Each takes its method's energies, and r²SCAN+rVV10's quantum vibrations of the atoms that the zero-point terms cover, with those under 50 cm⁻¹ raised to that. The spread is that of the methods with dispersion. It isn't the whole error, since tunnelling, other paths, anharmonic motion and the other atoms' entropy are left out. None is given where a barrier is too low for the theory, or from a molecule that the method binds by under 3kT. They haven't been checked against measurements, and aren't rates of growth or etching.", "tables": [{"of": "From the surface before the step over the saddle. Another stretch of the step rises by more than this barrier, so the whole step can be slower.", "rates": [{"celsius": 100, "log10_per_second": {"r²SCAN+rVV10": null, "HSE06-D3(BJ)": null, "rev-vdW-DF2": 11.0, "RPBE": 10.4}}, {"celsius": 200, "log10_per_second": {"r²SCAN+rVV10": null, "HSE06-D3(BJ)": null, "rev-vdW-DF2": 11.5, "RPBE": 11.0}}, {"celsius": 300, "log10_per_second": {"r²SCAN+rVV10": null, "HSE06-D3(BJ)": null, "rev-vdW-DF2": 11.9, "RPBE": 11.4}}, {"celsius": 400, "log10_per_second": {"r²SCAN+rVV10": null, "HSE06-D3(BJ)": null, "rev-vdW-DF2": 12.1, "RPBE": 11.7}}]}, {"of": "Backwards from the path's end over the saddle. The molecule can desorb instead, so this doesn't rank gases by how readily they react.", "rates": [{"celsius": 100, "log10_per_second": {"r²SCAN+rVV10": -0.8, "HSE06-D3(BJ)": -0.9, "rev-vdW-DF2": -0.8, "RPBE": null}, "spread_in_decades": 0.1}, {"celsius": 200, "log10_per_second": {"r²SCAN+rVV10": 2.0, "HSE06-D3(BJ)": 1.9, "rev-vdW-DF2": 2.1, "RPBE": null}, "spread_in_decades": 0.2}, {"celsius": 300, "log10_per_second": {"r²SCAN+rVV10": 3.9, "HSE06-D3(BJ)": 3.8, "rev-vdW-DF2": 3.9, "RPBE": null}, "spread_in_decades": 0.1}, {"celsius": 400, "log10_per_second": {"r²SCAN+rVV10": 5.2, "HSE06-D3(BJ)": 5.1, "rev-vdW-DF2": 5.2, "RPBE": null}, "spread_in_decades": 0.1}]}]}, "notes": ["HSE06-D3(BJ)'s exact exchange is on VASP's coarser grid (PRECFOCK = Fast). "], "states": {"about": "All of these are r²SCAN+rVV10's, unless a key names another method. An atom's number is its place in the cell, and a bonded neighbour is any atom within about 1.3 times the sum of the covalent radii, which at a saddle can be a mere contact. Energies count from the surface before the step, with any arriving gas far away. An imaginary wavenumber is from DFT's curvature along a direction that the optimiser's model gave, so its size is roughly a lower limit. Stiff vibrations are the harmonic ones above 1300 cm⁻¹, of the atoms around the reacting bonds alone. A slab's gap and edges are those of the whole thin slab at its k-points, surface states and underside included, so they aren't the material's own. Where a molecule has no bound empty level, its LUMO is a state of its box. The dipole is the whole cell's, and is positive where its positive end is on top. Bader's charges are from VASP's smooth valence density, in basins that critic2 found, and in tests lay up to 0.23 e from those of our DFT code (about 6% of Si's, and 10% of H's). ", "in_order": [{"state": "the surface before the step", "is": "a minimum", "energy_eV": 0.0, "lengths_Å": {"H111–N122": 2.89, "O104–H111": 1.0, "H118–O104": 3.0, "Hf100–N122": 2.36, "Ta120–N122": 2.39, "O115–H118": 0.97}, "bonded_neighbours_Å": {"Hf100": "O89 2.03, O104 2.08, O87 2.11, O105 2.12, O115 2.18, O82 2.25, N122 2.36", "O104": "H111 1.00, Hf100 2.08, Hf96 2.14", "H111": "O104 1.00", "O115": "H118 0.97, Hf100 2.18, Hf95 2.19, Ta120 2.19", "H118": "O115 0.97", "Ta120": "N140 2.03, N149 2.04, N131 2.19, N122 2.39, O105 2.08, O115 2.19, O101 2.20", "N122": "C121 1.47, C123 1.47, Hf100 2.36, Ta120 2.39"}, "bader_charges_e": {"Hf100": 2.62, "O104": -1.34, "H111": 0.66, "O115": -1.33, "H118": 0.67, "Ta120": 2.73, "N122": -1.21}, "gap_eV": {"r²SCAN+rVV10": 2.98, "HSE06-D3(BJ)": 3.91}, "band_edges_from_the_vacuum_eV": {"r²SCAN+rVV10": {"highest_filled": -4.79, "lowest_empty": -1.82}, "HSE06-D3(BJ)": {"highest_filled": -5.38, "lowest_empty": -1.47}}, "dipole_e_Å": 0.53}, {"state": "the path's start", "is": "a minimum", "energy_eV": 0.04, "lengths_Å": {"H111–N122": 2.18, "O104–H111": 0.98, "H118–O104": 3.07, "Hf100–N122": 2.15, "Ta120–N122": 3.58, "O115–H118": 0.97}}, {"state": "the saddle", "is": "a saddle", "energy_eV": 0.2, "lengths_Å": {"H111–N122": 1.48, "O104–H111": 1.11, "H118–O104": 3.06, "Hf100–N122": 2.28, "Ta120–N122": 3.74, "O115–H118": 0.97}, "angles_deg": {"O104–H111–N122": 139, "Hf100–N122–H111": 67, "Ta120–N122–H111": 117}, "imaginary_wavenumber_per_cm": 653, "bonded_neighbours_Å": {"Hf100": "O89 2.02, O104 2.05, O87 2.16, O105 2.16, O115 2.19, O82 2.26, H111 2.18, N122 2.28", "O104": "H111 1.11, Hf100 2.05, Hf96 2.05", "H111": "O104 1.11, Hf100 2.18", "O115": "H118 0.97, Ta120 2.16, Hf100 2.19, Hf95 2.32", "H118": "O115 0.97", "Ta120": "O105 2.00, O101 2.02, O115 2.16, N140 2.03, N149 2.03, N131 2.10", "N122": "C123 1.45, C121 1.45, Hf100 2.28"}, "bader_charges_e": {"Hf100": 2.63, "O104": -1.3, "H111": 0.6, "O115": -1.38, "H118": 0.69, "Ta120": 2.77, "N122": -1.26}, "gap_eV": {"r²SCAN+rVV10": 2.25, "HSE06-D3(BJ)": 3.24}, "dipole_e_Å": 0.54}, {"state": "the path's end", "is": "a minimum", "energy_eV": -0.94, "lengths_Å": {"H111–N122": 1.03, "O104–H111": 2.24, "H118–O104": 3.12, "Hf100–N122": 2.45, "Ta120–N122": 3.92, "O115–H118": 0.97}, "bonded_neighbours_Å": {"Hf100": "O104 1.91, O89 2.03, O87 2.16, O115 2.17, O105 2.27, O82 2.30, N122 2.45", "O104": "Hf100 1.91, Hf96 1.99", "H111": "N122 1.03", "O115": "H118 0.97, Ta120 2.15, Hf100 2.17, Hf95 2.43", "H118": "O115 0.97", "Ta120": "O105 1.97, O101 2.01, O115 2.15, N140 2.04, N149 2.05, N131 2.11", "N122": "H111 1.03, C123 1.47, C121 1.47, Hf100 2.45"}, "bader_charges_e": {"Hf100": 2.61, "O104": -1.23, "H111": 0.53, "O115": -1.36, "H118": 0.67, "Ta120": 2.77, "N122": -1.24}, "gap_eV": {"r²SCAN+rVV10": 3.32, "HSE06-D3(BJ)": 4.31}, "dipole_e_Å": 0.68}, {"state": "the surface after the step", "is": "a minimum", "lengths_Å": {"H118–O104": 2.67, "O115–H118": 0.96}, "stiff_vibrations_per_cm": [3756], "bonded_neighbours_Å": {"Hf100": "O104 1.94, O89 2.03, O87 2.05, O105 2.13, O115 2.17, O82 2.26", "O104": "Hf100 1.94, Hf96 1.98", "O115": "H118 0.96, Hf100 2.17, Hf95 2.32, Ta120 2.22", "H118": "O115 0.96", "Ta120": "N131 2.00, N140 2.02, N149 2.03, O101 2.04, O105 2.04, O115 2.22"}, "bader_charges_e": {"Hf100": 2.6, "O104": -1.24, "O115": -1.35, "H118": 0.67, "Ta120": 2.75}, "gap_eV": {"r²SCAN+rVV10": 2.78, "HSE06-D3(BJ)": 3.75}, "band_edges_from_the_vacuum_eV": {"r²SCAN+rVV10": {"highest_filled": -4.83, "lowest_empty": -2.05}, "HSE06-D3(BJ)": {"highest_filled": -5.41, "lowest_empty": -1.67}}, "dipole_e_Å": 0.46, "other_bonds_since_the_reactants": "Hf99–N131 parted"}, {"state": "the leaving gas", "is": "a molecule of C₂H₇N", "lengths_Å": {"H111–N122": 1.01}, "bonded_neighbours_Å": {"H111": "N122 1.01", "N122": "H111 1.01, C123 1.45, C121 1.45"}, "bader_charges_e": {"H111": 0.39, "N122": -1.12}, "homo_lumo_gap_eV": {"r²SCAN+rVV10": 5.12, "HSE06-D3(BJ)": 5.59}}]}, "structures": {"about": "Positions in Å of the reacting groups and the atoms that hold them, with the vacuum along +z. The slab is periodic in its plane, so two bonded atoms may be printed a cell apart. The minima and saddles are r²SCAN+rVV10's.", "the path's start": "O82 7.77 6.48 14.29; O87 8.29 3.96 14.52; O89 10.02 7.06 15.26; Hf95 6.75 2.76 15.47; Hf96 11.87 2.70 15.40; Hf100 8.97 5.51 16.01; O101 5.48 4.14 16.42; O104 10.68 4.33 15.97; O105 7.14 6.32 16.89; H111 11.17 4.86 16.64; O115 7.98 3.88 17.10; H118 8.33 3.06 17.48; Ta120 6.36 4.92 18.06; C121 10.01 4.93 18.96; N122 9.79 5.93 17.94; C123 10.31 7.19 18.42; H124 10.99 5.05 19.45; H125 10.00 3.91 18.55; H126 9.26 4.97 19.77; H127 10.28 7.98 17.66; H128 11.37 7.11 18.71; H129 9.79 7.59 19.31; N131 4.46 5.78 18.21; N140 6.20 3.13 19.01; N149 6.85 5.74 19.85", "the saddle": "O82 7.77 6.47 14.28; O87 8.29 3.96 14.49; O89 10.02 7.05 15.27; Hf95 6.74 2.76 15.46; Hf96 11.85 2.75 15.43; Hf100 8.96 5.44 15.90; O101 5.51 4.17 16.41; O104 10.69 4.35 15.97; O105 7.26 6.32 16.91; H111 10.84 4.97 16.88; O115 7.99 3.87 17.07; H118 8.35 3.06 17.46; Ta120 6.39 4.93 18.06; C121 10.06 4.73 18.96; N122 10.05 5.71 17.88; C123 10.41 7.00 18.44; H124 10.97 4.82 19.57; H125 10.05 3.71 18.57; H126 9.20 4.85 19.65; H127 10.37 7.79 17.69; H128 11.43 7.01 18.84; H129 9.74 7.30 19.25; N131 4.49 5.79 18.22; N140 6.23 3.15 19.03; N149 6.89 5.78 19.84", "the path's end": "O82 7.80 6.46 14.27; O87 8.27 3.94 14.47; O89 10.02 7.09 15.29; Hf95 6.73 2.78 15.45; Hf96 11.83 2.79 15.40; Hf100 9.07 5.39 15.86; O101 5.52 4.20 16.42; O104 10.66 4.34 15.80; O105 7.32 6.34 16.95; H111 11.14 5.73 17.49; O115 8.07 3.94 17.12; H118 8.33 3.04 17.41; Ta120 6.42 4.97 18.05; C121 10.14 4.84 19.02; N122 10.24 5.86 17.97; C123 10.33 7.19 18.58; H124 10.92 4.97 19.78; H125 10.26 3.85 18.57; H126 9.16 4.91 19.50; H127 10.53 7.96 17.84; H128 11.16 7.23 19.31; H129 9.42 7.43 19.11; N131 4.49 5.79 18.22; N140 6.29 3.18 19.02; N149 6.88 5.82 19.85"}, "notes_on_the_results": {"doubts": ["By the surface after the step, Hf99–N131 parted too. The equation doesn't show that, and the energies include it.", "The path starts where Ta120–N122 parted already. No path up to there was converged, so a higher saddle may come first.", "This path's product lies 0.6 eV above the lowest that was found in r²SCAN+rVV10, so the rise to it is this path's alone, and the step's may be far lower."]}, "run_times": ["search for the lowest product with the learned potential PET-MAD and D3(BJ), 2 runs (156 to 166 atoms): 1,011 to 1,052 s each on 16 vCPUs (AMD EPYC).", "first guesses at the step's saddles with the learned potential PET-MAD and D3(BJ), 2 runs (156 to 166 atoms): 1,280 to 1,303 s each on 16 vCPUs (AMD EPYC).", "relaxations with a learned potential, and not DFT, 2 runs (146 to 156 atoms): 25 to 90 s each on one shared H100.", "checks of the proposed structures with the learned potential PET-MAD and D3(BJ), 3 runs (156 to 166 atoms): 137 to 538 s each on 8 vCPUs (AMD EPYC, Intel Xeon).", "r²SCAN+rVV10 relaxation in VASP, with the learned potential PET-MAD choosing the steps, 12 runs (120 to 156 atoms): 666 to 2,523 s each on 32 vCPUs (AMD EPYC, Intel Xeon).", "r²SCAN+rVV10 single point in VASP, after a rough start in RPBE, 15 runs (120 to 156 atoms): 302 to 1,795 s each on 32 vCPUs (AMD EPYC, Intel Xeon).", "r²SCAN+rVV10 relaxation of a molecule in VASP, with the learned potential PET-MAD choosing the steps, 3 runs (10 to 46 atoms): 129 to 4,478 s each on 8 vCPUs (AMD EPYC).", "r²SCAN+rVV10 single point of a molecule in VASP, after a rough start in RPBE, 3 runs (10 to 46 atoms): 127 to 8,019 s each on 8 vCPUs (AMD EPYC).", "search for the step's paths with the learned potential PET-MAD and D3(BJ) (156 atoms): 3,768 s on 16 vCPUs (Intel Xeon).", "searches for saddles and their ends with a learned potential, and not DFT, 3 runs (156 atoms): 27 to 201 s each on one shared H100.", "turning groups about their bonds, with no energies: 5 s on 4 vCPUs (Intel Xeon).", "r²SCAN+rVV10 search for saddles and their ends in VASP, with the learned potential PET-MAD choosing the steps (156 atoms): 8,360 s on 32 vCPUs (AMD EPYC).", "rev-vdW-DF2 single point in VASP, after a rough start in RPBE, 5 runs (146 to 156 atoms): 833 to 1,127 s each on 16 vCPUs (AMD EPYC, Intel Xeon).", "RPBE single point in VASP, after a rough start in RPBE, 5 runs (146 to 156 atoms): 618 to 808 s each on 16 vCPUs (AMD EPYC, Intel Xeon).", "HSE06-D3(BJ) single point in VASP, after a rough start in RPBE, 5 runs (146 to 156 atoms): 2,731 to 5,310 s each on 32 vCPUs (AMD EPYC, Intel Xeon).", "rev-vdW-DF2 single point of a molecule in VASP, after a rough start in RPBE (10 atoms): 68 s on 8 vCPUs (AMD EPYC).", "RPBE single point of a molecule in VASP, after a rough start in RPBE (10 atoms): 24 s on 8 vCPUs (AMD EPYC).", "HSE06-D3(BJ) single point of a molecule in VASP, after a rough start in RPBE (10 atoms): 57 s on 8 vCPUs (AMD EPYC).", "r²SCAN+rVV10 force constants by finite differences in VASP, 4 runs (146 to 156 atoms): 4,659 to 10,796 s each on 32 vCPUs (AMD EPYC).", "r²SCAN+rVV10 force constants by finite differences in VASP (10 atoms): 2,648 s on 8 vCPUs (AMD EPYC)."]}